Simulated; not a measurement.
{"formula": "Mg5Pt2Ag", "space_group": "Pbam", "property": "plasma frequency and Fermi velocity", "method": {"name": "r²SCAN", "program": "The DFT code and BoltzTraP2 26.3.1", "known_error": "In our tests on 28 metals, its plasma frequencies missed the measured ones by 13% in the median and were mostly too high, most of all in the magnets Fe and FeSn, at 1.7 and 2.6 times the measured."}, "notes": ["BoltzTraP2 interpolated the bands from 2304 irreducible k-points. The sums over the Fermi surface are at 300 K, without spin–orbit coupling. The plasma frequency is Drude's, unscreened. All electrons are taken to have one mean free path λ, which isn't calculated. Correlations that make electrons heavier are left out."], "values": {"plasma_frequency_eV": 5.51, "rms_fermi_velocity_1e5_m_per_s": 8.08, "resistivity_times_mean_free_path_1e-16_ohm_m2": 14.0, "lowest_plasma_frequency_eV": 5.26, "highest_plasma_frequency_eV": 5.88, "resistivity_times_mean_free_path_along_best_axis_1e-16_ohm_m2": 12.7, "resistivity_times_mean_free_path_along_worst_axis_1e-16_ohm_m2": 14.7}, "structure": {"cell": {"a": 5.683, "b": 11.257, "c": 4.292}, "sites": [["Mg", "2a", 0, 0, 0], ["Mg", "4g", 0.0738, 0.2598, 0], ["Mg", "4h", 0.2004, 0.613, 0.5], ["Pt", "4h", 0.1886, 0.8628, 0.5], ["Ag", "2c", 0, 0.5, 0]], "relaxed_in": "r²SCAN", "starting_structure": "a calculated one from the Alexandria database"}, "ground_state": {"method": "r²SCAN", "program": "dft", "energy_above_hull_meV_per_atom": 75, "magnetic_order": "none"}, "notes_on_the_results": {"notes": ["The plasma frequency is 5.88 eV along c, 5.37 along b and 5.26 along a, with a root mean square of 5.51. On their own k-mesh, these sums have 0.31 states per eV and atom at the Fermi level.", "The resistivity times λ is 12.7 × 10⁻¹⁶ Ω m² along c, 14.7 along a and 14.7 along b, with a harmonic mean of 14.0."]}, "run_times": {"this_property": ["r²SCAN single point with band energies, 11 runs (16 atoms, 180 k-points): from 18 s (bands at 56 k-points) to 50 s (bands at 320 k-points) on 16 vCPUs, summing to 6.0 min.", "BoltzTraP2, band interpolation and Boltzmann transport, 5 runs (16 atoms, 8 bands): from 7 s (56 irreducible k-points) to 27 s (2,304 irreducible k-points) on 4 vCPUs (AMD EPYC), summing to 74 s.", "Together these used 1.7 vCPU-hours."]}}